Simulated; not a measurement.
{"formula": "SnTaSe2", "space_group": "C2", "property": "Mössbauer parameters", "of": {"nucleus": "119Sn"}, "method": {"name": "r²SCAN", "program": "dft", "known_error": "In our tests its isomer shifts missed 27 measured ones by 0.12 mm/s on average, and its splittings were typically a quarter off, and too large for tin(II)."}, "notes": ["The parameters are for atoms at rest. Velocities are for the γ ray of 23.87 keV. The splitting has the sign of eQVzz, for the excited level's tabulated quadrupole moment Q of −132 mb (Stone, IAEA, INDC(NDS)-0833, 2021). A site's number counts its element's sites in the structure's order.", "The isomer shift is against CaSnO₃ or SnO₂, from the density at the nucleus by a straight line that is fitted to the measured shifts of 27 sites. How well it ranks similar crystals hasn't been tested.", "Spin–orbit coupling is left out, which can move the gradients at and beside Sn and Ta. In our tests it moved some heavy elements' by next to nothing, and Bi's in Bi₂Se₃ by over half.", "Where the asymmetry is near 1, the signs and Vzz's axis say little."], "caution": "The crystal's structure or ground state is in some doubt; see the notes after the results.", "structure": {"cell": {"a": 18.352, "b": 3.425, "c": 6.156, "beta": 97.59}, "sites": [["Sn", "2a", 0, 0, 0], ["Sn", "2b", 0, 0.2267, 0.5], ["Ta", "4c", 0.2489, 0.2489, 0.2034], ["Se", "4c", 0.1509, 0.7502, 0.0468], ["Se", "4c", 0.1697, 0.2488, 0.5471]], "relaxed_in": "r²SCAN", "starting_structure": "a calculated one from the Alexandria database"}, "values": {"sites": {"Sn1": {"isomer_shift_mm_per_s": 2.97, "quadrupole_splitting_mm_per_s": -1.39, "Vzz_1e21_V_per_m2": 15.0, "asymmetry": 0.84, "Vzz_axis": "at 17° to its shortest bond (to Se)"}, "Sn2": {"isomer_shift_mm_per_s": 3.0, "quadrupole_splitting_mm_per_s": -1.74, "Vzz_1e21_V_per_m2": 20.7, "asymmetry": 0.24, "Vzz_axis": "towards a neighbouring Se"}}, "mean_isomer_shift_mm_per_s": 2.99}, "ground_state": {"method": "r²SCAN", "program": "dft", "energy_above_hull_meV_per_atom": 101, "magnetic_order": "none"}, "notes_on_the_results": {"notes": ["By Löwdin's projections, Sn1's valence shell holds 1.70 s and 2.17 p electrons, of which the p orbital along the axis of Vzz holds 0.59 electrons, and the two across it 0.79 each on average; Sn2's valence shell holds 1.73 s and 2.13 p electrons, of which the p orbital along the axis of Vzz holds 0.54 electrons, and the two across it 0.80 each on average. These counts move charge from anions to cations, so they compare only between sites with like neighbours, and to about 0.03 electron. In our tests such counts followed large changes of a gradient, but not always those of about 10%. In a few test crystals an s electron was worth about +3.6 mm/s of shift, and a p electron −0.4.", "The remaining notes are on the crystal's structure and ground state.", "The crystal's relaxation moved far from the starting structure.", "Another structure of this formula, one built by analogy with a form of PbTaSe₂, in space group P-6m2, lies 73 meV per atom below the crystal."]}, "run_times": {"this_property": ["r²SCAN single point with electric field gradients, 2 runs (8 atoms): 43 s (1,080 k-points) and 48 s (2,240 k-points) on 16 vCPUs (Intel Xeon).", "r²SCAN single point (8 atoms, 480 k-points): 23 s on 16 vCPUs (Intel Xeon).", "Together these used 30 vCPU-minutes."]}}